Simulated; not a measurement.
{"formula": "AuPSe", "space_group": "Pca2_1", "property": "spin–orbit splittings at the band edges", "method": {"name": "r²SCAN with spin–orbit coupling", "program": "dft", "known_error": "In our tests on 11 semiconductors with no atom heavier than tellurium, r²SCAN's split-off energies were typically 5% under the measured ones (in Carrier and Wei, arXiv:cond-mat/0403409), while its gaps are usually too narrow, and its spin splittings have had only one test against measurement (Sakano et al., arXiv:1205.3005)."}, "notes": ["The bands, and so the gap, were made self-consistent with spin–orbit coupling, with no atom moved.", "Coordinates of k are in the reciprocal axes of the conventional cell."], "caution": "The crystal's structure or ground state is in some doubt; see the notes after the results.", "values": {"r²SCAN_gap_without_the_coupling_eV": 0.39, "r²SCAN_gap_with_the_coupling_eV": 0.39, "valence_top_at": "near k = (0, 0.04, 0.31)", "conduction_bottom_at": "near k = (0, 0.46, 0.33)", "valence_spin_splitting_meV": 10, "conduction_spin_splitting_meV": 40}, "structure": {"cell": {"a": 7.961, "b": 5.852, "c": 5.685}, "sites": [["Au", "4a", 0.0022, 0.2317, 0], ["P", "4a", 0.0927, 0.1363, 0.3881], ["Se", "4a", 0.0931, 0.6418, 0.0922]], "relaxed_in": "r²SCAN+rVV10", "starting_structure": "a calculated one from the Alexandria database"}, "ground_state": {"method": "r²SCAN+rVV10", "program": "dft", "energy_above_hull_meV_per_atom": 61, "magnetic_order": "none"}, "notes_on_the_results": {"notes": ["Without the coupling, neither edge is a threefold level that lies clear of the other bands, so no split-off energy is given.", "Spins at the valence edge: the band's two branches lie 10.0 meV apart. The edge is a valley away from the k-points at which time reversal makes them meet, so it has no linear coefficient. Of such points the band comes nearest to the edge at Γ, 255 meV lower, near which its branches part by 2αk, with α of 0.05 eV Å along [0 1 0] and next to nothing across it.", "Spins at the conduction edge: the band's two branches lie 40 meV apart. The edge lies 0.190 Å⁻¹ from the zone-boundary point k = (0, 0.5, 0.5), where time reversal makes them meet, and 274 meV lower than the band there. That is more than the splitting, so the edge has been moved by something else, and no linear coefficient describes it.", "The remaining notes are on the crystal's structure and ground state.", "In r²SCAN+rVV10, a gap as narrow as this crystal's is often half the real one, or less."]}, "run_times": {"this_property": ["r²SCAN single point, 2 runs (12 atoms): 11 s (36 k-points) and 24 s (150 k-points) on 4 vCPUs (AMD EPYC).", "r²SCAN single point with band energies (12 atoms, 96 k-points, bands at 116 k-points): 18 s on 16 vCPUs (AMD EPYC).", "r²SCAN single point with band energies, 2 runs (12 atoms, 96 k-points): 19 s (bands at 7 k-points) and 28 s (bands at 34 k-points) on 4 vCPUs (AMD EPYC).", "r²SCAN+SOC single point with band energies (12 atoms, 72 k-points, with a search for the band edges over many further k-points): 57 s on 16 vCPUs (AMD EPYC).", "Together these used 25 vCPU-minutes."]}}